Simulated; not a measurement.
{"formula": "Y2MgRh3", "space_group": "P-3m1", "property": "Bader charges", "method": {"name": "r²SCAN, with Bader's analysis of the density", "program": "our DFT code", "known_error": "In our tests on over 100 crystals, our DFT code's and VASP's mean charges of an element differed by 0.01 e in the median, and by about 0.3 e at most, in perchlorates, where our DFT code's match a calculation with all the electrons."}, "notes": ["Sites are numbered by element in the order of the structure's list, and are given only where an element's atoms differ by 0.05 e or more.", "A Bader charge is not an oxidation state: in a salt it's usually smaller, and in an alloy it also counts how the atoms share the space.", "Our own script averages the atoms' charges, and gives any maximum of the density on a bond between two like atoms of a non-metal or metalloid to those atoms.", "Electrons between the atoms, as in an electride, count as an atom's unless the density has a maximum there."], "values": {"mean_charges_e": {"Y": 1.6, "Mg": 1.55, "Rh": -1.59}, "charges_of_unlike_sites_e": {"Rh1": -1.61, "Rh2": -1.61, "Rh3": -1.54}, "mean_basin_volumes_Å3": {"Y": 13.9, "Mg": 5.9, "Rh": 25.3}}, "structure": {"cell": {"a": 4.692, "c": 11.495}, "sites": [["Y", "1a", 0, 0, 0], ["Y", "1b", 0, 0, 0.5], ["Y", "2d", "1/3", "2/3", 0.1812], ["Mg", "2d", "1/3", "2/3", 0.6624], ["Rh", "2c", 0, 0, 0.2544], ["Rh", "2d", "1/3", "2/3", 0.4211], ["Rh", "2d", "1/3", "2/3", 0.9129]], "relaxed_in": "r²SCAN", "starting_structure": "a calculated one from the Alexandria database"}, "ground_state": {"method": "r²SCAN", "program": "our DFT code", "energy_above_hull_meV_per_atom": 0, "magnetic_order": "none"}, "run_times": {"this_property": ["Our DFT code, r²SCAN single point with Bader charges (12 atoms, 540 k-points): 27 s on 4 vCPUs (AMD EPYC)."]}}